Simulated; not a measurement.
{"formula": "CsAg2BrCl2", "space_group": "P2_1/m", "property": "refractive index and optical absorption", "method": {"name": "r²SCAN+rVV10 by independent particles, moved to HSE06's gap, without excitons, local fields, phonons or spin–orbit coupling", "program": "dft", "known_error": "In our tests on 54 crystals with direct gaps over 1.2 eV, it missed the refractive index measured below the gap by 3% on average, while Abbe numbers were about a quarter too high, and absorption near the edge was often only half the measured."}, "notes": ["The onsets share the error of HSE06's gap. In our tests on 80 compounds of Cu or Ag, HSE06 missed the measured gap by 0.35 eV on average, and was usually too narrow.", "The remaining notes are on the crystal's structure and ground state.", "r²SCAN+rVV10 puts Cu's and Ag's filled d levels too high, so such a compound's gap is typically 1 to 2 eV too narrow, and can close."], "values": {"refractive_index_at_long_wavelengths": 1.87, "electronic_permittivity": 3.51, "refractive_index_at_589_nm": 1.92, "refractive_index_at_589_nm_by_polarisation": {"along b": 1.91, "at 32° from c": 1.91, "at 15° from a": 1.94}, "birefringence_at_long_wavelengths": 0.022, "birefringence_at_589_nm": 0.032, "abbe_number": 23, "onset_of_direct_absorption_at_1_per_μm_eV": 3.39, "onset_above_band_gap_eV": 0.09, "onset_of_direct_absorption_at_10_per_μm_eV": 4.23, "direct_absorption_at_589_nm_per_μm": 0, "efficiency_of_an_ideal_solar_cell_0.5_μm_thick_by_direct_absorption_percent": 1.8}, "structure": {"cell": {"a": 7.719, "b": 5.895, "c": 7.918, "beta": 106.49}, "sites": [["Cs", "2e", 0.1469, 0.25, 0.3121], ["Ag", "4f", 0.4016, 0.0034, 0.8133], ["Br", "2e", 0.7125, 0.25, 0.9292], ["Cl", "2e", 0.1106, 0.25, 0.7457], ["Cl", "2e", 0.6229, 0.25, 0.4506]], "relaxed_in": "r²SCAN+rVV10", "starting_structure": "a calculated one from the Alexandria database"}, "ground_state": {"method": "r²SCAN+rVV10", "program": "dft", "energy_above_hull_meV_per_atom": 27, "magnetic_order": "none"}, "notes_on_the_results": {"notes": ["Every transition is moved up by 0.88 eV, which makes the least direct gap 3.30 eV, as in HSE06. That is also its band gap.", "The transition across r²SCAN+rVV10's least direct gap, at Γ, is weak: its Kane energy 2|p|²/m is 0.67 eV, as a mean over polarisations. No transition at that point up to 3.0 eV higher has a mean Kane energy of 1 eV.", "Some polarisation reaches 1 per μm at 3.31 eV, and at 3.57 eV all of them do, a spread of 0.26 eV. The first polarisation lies at 27° from c and the last along a, 81° apart.", "Up to 10 eV, the mean ε₂, smoothed by 0.1 eV, has peaks of 0.95 at 4.3 eV, 4.5 at 8.1 eV and 4.4 at 8.9 eV."]}, "run_times": {"this_property": ["HSE06 single point with band energies (12 atoms, 24 k-points, bands at 4 k-points): 32 s on 16 vCPUs (Intel Xeon).", "r²SCAN+rVV10 single point with independent-particle optics (12 atoms, 54 k-points, 130 bands, k·p interpolation between the k-points): 67 s on 4 vCPUs (Intel Xeon).", "r²SCAN+rVV10 single point with independent-particle optics (12 atoms, 54 k-points, 1 k-point for the optics, 23 empty bands): 40 s on 4 vCPUs (Intel Xeon).", "Together these used 16 vCPU-minutes."]}}